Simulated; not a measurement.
{"formula": "Cs2TlIF2", "space_group": "P4/mmm", "property": "band gap", "method": {"name": "HSE06, without phonons or spin–orbit coupling, but for the values that name the coupling", "program": "dft", "known_error": "In our tests on ten halides of Tl or Pb, HSE06 without spin–orbit coupling missed the measured gap by 0.3 eV on average, either way."}, "notes": ["The change that spin–orbit coupling makes to the gap is from HSE06 made self-consistent with it.", "In our tests on five halides of Tl or Pb, HSE06's gap with the coupling was 0.4 to 1.0 eV narrower than the measured one."], "values": {"band_gap_eV": 2.78, "gap_type": "direct", "valence_top_at": "A", "conduction_bottom_at": "A", "least_direct_gap_eV": 2.78, "band_gap_with_spin_orbit_eV": 2.56, "least_direct_gap_with_spin_orbit_eV": 2.56}, "structure": {"cell": {"a": 5.064, "c": 7.639}, "sites": [["Cs", "2g", 0, 0, 0.2389], ["Tl", "1c", 0.5, 0.5, 0], ["I", "1d", 0.5, 0.5, 0.5], ["F", "2f", 0, 0.5, 0]], "relaxed_in": "r²SCAN+rVV10", "starting_structure": "a calculated one from the Alexandria database"}, "ground_state": {"method": "r²SCAN+rVV10", "program": "dft", "energy_above_hull_meV_per_atom": 44, "band_gap_eV": 2.23, "band_gap_with_spin_orbit_eV": 2.01, "magnetic_order": "none"}, "run_times": {"this_property": ["HSE06 single point with band energies (6 atoms, 75 k-points, bands at 4 k-points): 10 s on 16 vCPUs (Intel Xeon).", "HSE06 single point (6 atoms, 32 k-points): 9 s on 16 vCPUs (Intel Xeon).", "HSE06+SOC single point (6 atoms, 32 k-points): 68 s on 16 vCPUs (Intel Xeon).", "Together these used 23 vCPU-minutes."]}}